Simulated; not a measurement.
{"formula": "RbOsV2O8", "space_group": "P-1", "property": "relaxed structure and formation energy", "method": {"name": "r²SCAN", "program": "dft", "known_error": "On oxides and halides in our tests, it missed measured formation enthalpies by 0.07 eV per atom and volumes by 1% on average. Its competing phases and elements may have used any of our builds. Put on one zero, their energies agreed within 0.13 meV per atom in nine of ten, but about one magnetic run in fifty ended in another state."}, "notes": ["A learned potential took the relaxation's first steps, and DFT finished it. No distortion of lower symmetry was looked for, except any that an order of spins or orbitals brings, so the crystal may be unstable against one.", "The values with spin–orbit coupling rest on a further run, with no atom moved and the spins started along c. All the others leave it out.", "The hull is built from a list of measured and predicted phases of these elements, in the same method. Most of those were relaxed by a learned potential and then loosely by DFT, which in a few left the potential's cell as it was.", "In our tests the cohesive energies of 22 transition metals missed by 0.4 eV per atom on average, and a compound carries its elements' errors in proportion.", "A label such as O1 counts that element's sites, in the structure's order.", "The crystal's structure is within 0.1 Å of space group C2/m.", "The formation energy is relative to bcc Rb, hcp Os, bcc V and O₂ molecules.", "Our list of phases has no other structure of this formula, so none was compared.", "Its gap is called direct or indirect in the zone of the magnetic cell, which is twice as large as the crystal's primitive cell and folds its bands.", "The magnetic orders were compared without spin–orbit coupling, which is strong on Os, and can change which is lowest.", "r²SCAN can choose the wrong magnetic order, or give one to a crystal that really has none."], "caution": "Some of these results are doubtful; see the notes after them.", "values": {"formation_energy_eV_per_atom": -2.118, "energy_above_hull_meV_per_atom": 4, "cohesive_energy_eV_per_atom": 5.53, "band_gap_eV": 0.84, "gap_is_direct": false, "least_direct_gap_eV": 0.88, "density_g_per_cm3": 4.2, "volume_Å3_per_atom": 16.67, "magnetic_order": "antiferromagnetic", "kind_of_order_is_decided_in_this_method": true, "net_moment_μB_per_formula_unit": 0.0, "formation_energy_with_spin_orbit_eV_per_atom": -2.121, "band_gap_with_spin_orbit_eV": 0.75, "dimensions_of_bonding": 3, "is_polar": false, "nearest_neighbours_Å": {"V–O": 1.61, "Os–O": 1.92, "Rb–O": 2.98}, "neighbours": {"Rb": "10 O at 2.98 to 3.33 Å", "Os": "6 O (2 at 1.92 and 4 at 1.93 Å) [OsO₆ octahedron]", "V": "4 O (1 at 1.61, 1 at 1.73 and 2 at 1.76 Å) [VO₄ tetrahedron]", "O1": "1 V at 1.73 Å and 1 Os at 1.92 Å (V–O–Os 152°)", "O2 and O3": "1 V at 1.76 Å, 1 Os at 1.93 Å (V–O–Os 139 to 140°) and 1 Rb at 2.98 to 3.00 Å", "O4": "1 V at 1.61 Å and 3 Rb (1 at 3.05, 1 at 3.31 and 1 at 3.33 Å)"}, "shortest_distances_of_other_pairs_Å": {"Os–V": 3.46, "Rb–V": 3.84}, "lowest_mixture_of_other_formulas": [{"formula": "Rb3V5O14", "space_group": "P31m", "share_of_atoms": 0.611, "formation_energy_eV_per_atom": -2.55, "structure_is_from": "the Materials Project"}, {"formula": "Os2O5", "space_group": "C2/c", "share_of_atoms": 0.194, "formation_energy_eV_per_atom": -1.088, "structure_is_from": "OQMD"}, {"formula": "OsVO5", "space_group": "Pnma", "share_of_atoms": 0.194, "formation_energy_eV_per_atom": -1.814, "structure_is_by_analogy": true}], "energy_above_that_mixture_meV_per_atom": 4}, "structure": {"cell": {"a": 5.257, "b": 5.269, "c": 8.04, "alpha": 86.67, "beta": 86.69, "gamma": 64.24}, "sites": [["Rb", "1a", 0, 0, 0], ["Os", "1b", 0, 0, 0.5], ["V", "2i", 0.3665, 0.3686, 0.3026], ["O", "2i", 0.2119, 0.2138, 0.4441], ["O", "2i", 0.2195, 0.7343, 0.3329], ["O", "2i", 0.2665, 0.7885, 0.6683], ["O", "2i", 0.3175, 0.3234, 0.1123]], "relaxed_in": "r²SCAN", "before_relaxation": {"source": "a calculated one from the Alexandria database", "space_group": "P-3m1", "cell": {"a": 5.612, "c": 7.92}, "sites": [["Rb", "1a", 0, 0, 0], ["Os", "1b", 0, 0, 0.5], ["V", "2d", "1/3", "2/3", 0.2832], ["O", "2d", "1/3", "2/3", 0.0741], ["O", "6i", 0.1612, 0.8388, 0.3585]]}}, "notes_on_the_results": {"notes": ["The crystal's relaxation began in space group P-3m1 with 12 atoms in the primitive cell, and didn't keep that symmetry.", "Through its 6 O, Os shares corners with 6 V. Through its 4 O, V shares corners with 3 Os. That count leaves out Rb.", "Without a U, the gap in r²SCAN of a compound with moments on an open d shell can be several times too narrow."]}, "run_times": {"relaxation_and_ground_state": ["The learned potential PET-OMat, first guess at the structure, which DFT may not use (12 atoms): 9 s on 4 vCPUs (Intel Xeon).", "r²SCAN single point, 8 runs: from 10 s (12 atoms, 72 k-points, spin-polarised, light settings) to 52 s (24 atoms, 54 k-points, spin-polarised, light settings) on 4 vCPUs (Intel Xeon), summing to 2.9 min.", "r²SCAN single point, 9 runs (spin-polarised): from 9 s (24 atoms, 36 k-points, light settings) to 27 s (24 atoms, 120 k-points) on 16 vCPUs, summing to 2.1 min.", "r²SCAN relaxation, 8 runs: from 9 s (12 atoms, 240 k-points, 3 steps) to 69 s (24 atoms, 48 k-points, spin-polarised, 12 steps) on 16 vCPUs (Intel Xeon), summing to 4.4 min.", "r²SCAN relaxation (12 atoms, 108 k-points, 6 steps): 25 s on 4 vCPUs (Intel Xeon).", "r²SCAN single point, 16 runs (spin-polarised): from 21 s (12 atoms, 72 k-points, light settings) to 2.9 min (24 atoms, 120 k-points) on 4 vCPUs (Intel Xeon), summing to 18 min.", "r²SCAN relaxation, 2 runs (24 atoms, 54 k-points, spin-polarised): 35 s (2 steps) and 46 s (6 steps) on 16 vCPUs (Intel Xeon).", "r²SCAN single point with band energies, 2 runs (24 atoms, 120 k-points, spin-polarised): 51 s (bands at 66 k-points) and 2.8 min (bands at 186 k-points) on 16 vCPUs (Intel Xeon).", "r²SCAN single point with band energies, 2 runs (24 atoms, spin-polarised): 45 s (45 k-points, bands at 13 k-points) and 92 s (120 k-points, bands at 15 k-points) on 4 vCPUs (Intel Xeon).", "r²SCAN+SOC single point with band energies (24 atoms, 45 k-points, bands at 13 k-points): 4.9 min on 16 vCPUs (Intel Xeon).", "Together these used 5.9 vCPU-hours."]}}